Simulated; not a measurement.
{"formula": "Ag3VO4", "space_group": "Pmn2_1", "property": "effective masses", "method": {"name": "r²SCAN without spin–orbit coupling or phonons, as the bare bands' conductivity masses, averaged over each edge's carriers at 300 K", "program": "The DFT code and BoltzTraP2 26.3.1"}, "notes": ["A carrier's mass is the harmonic mean over directions.", "The distance to the next band is the least at one k-point, among the states within 0.1 eV of the edge.", "The remaining notes are on the crystal's structure and ground state.", "r²SCAN puts Cu's and Ag's filled d levels too high, so such a compound's gap is typically 0.8 to 1.5 eV too narrow, and can close."], "caution": "Some of these results are doubtful; see the notes after them.", "structure": {"cell": {"a": 6.898, "b": 6.221, "c": 5.585}, "sites": [["Ag", "2a", 0, 0.1926, 0], ["Ag", "4b", 0.2163, 0.3015, 0.4676], ["V", "2a", 0, 0.8007, 0.468], ["O", "2a", 0, 0.0497, 0.6025], ["O", "2a", 0, 0.8276, 0.1629], ["O", "4b", 0.2044, 0.6613, 0.56]], "relaxed_in": "r²SCAN", "starting_structure": "a calculated one from the Open Quantum Materials Database"}, "values": {"electron_mass_mₑ": 0.85, "electron_masses_by_direction_mₑ": {"along a": 0.79, "along b": 0.87, "along c": 0.89}, "electron_density_of_states_mass_mₑ": 0.86, "effective_density_of_conduction_states_at_300_K_per_cm3": 2e+19, "conduction_bottom_at": "Γ", "distance_to_the_next_conduction_band_eV": 1.33, "hole_mass_mₑ": 3.1, "hole_masses_by_direction_mₑ": {"along b": 1.6, "along a": 3.9, "along c": 11}, "hole_density_of_states_mass_mₑ": 4.9, "effective_density_of_valence_states_at_300_K_per_cm3": 2.7e+20, "valence_top_at": "Γ", "distance_to_the_next_valence_band_eV": 0.03}, "ground_state": {"method": "r²SCAN", "program": "dft", "energy_above_hull_meV_per_atom": 34, "magnetic_order": "none"}, "notes_on_the_results": {"notes": ["The gap of these bands, 1.15 eV, is well under HSE06's with spin–orbit coupling, 2.23, so their edges may be other states than the real ones, or have other shapes.", "The remaining notes are on the crystal's structure and ground state.", "The crystal lies 34 meV per atom above another structure of this formula, a measured one (COD 4001677) in space group C2/c."], "on_the_method": {"known_error": "We have no test on bands as narrow as its holes', whose masses depend strongly on the functional, and whose real carriers often hop as small polarons."}}, "run_times": {"this_property": ["r²SCAN single point with band energies, 5 runs (16 atoms, 48 k-points): from 11 s (bands at 54 k-points) to 41 s (bands at 320 k-points) on 16 vCPUs, summing to 2.0 min.", "r²SCAN single point with band energies, 2 runs (16 atoms, 48 k-points): 15 s (bands at 1 k-point) and 32 s (bands at 45 k-points) on 4 vCPUs (Intel Xeon).", "BoltzTraP2, band interpolation and Boltzmann transport (16 atoms, 6 bands, 592 irreducible k-points): 20 s on 4 vCPUs (Intel Xeon).", "Together these used 36 vCPU-minutes."]}}